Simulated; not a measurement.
{"formula": "Pb2RhF7", "space_group": "P2_1/c", "property": "relaxed structure and formation energy", "method": {"name": "r²SCAN", "program": "dft", "known_error": "On oxides and halides in our tests, it missed measured formation enthalpies by 0.07 eV per atom and volumes by 1% on average. Its competing phases and elements may have used any of our builds. Put on one zero, their energies agreed within 0.13 meV per atom in nine of ten, but about one magnetic run in fifty ended in another state."}, "notes": ["A learned potential took the relaxation's first steps, and DFT finished it. No distortion of lower symmetry was looked for, except any that an order of spins or orbitals brings, so the crystal may be unstable against one.", "The values with spin–orbit coupling rest on a further run, with no atom moved. All the others leave it out. In our tests on four compounds of Pb, formation energies lay 0.12 eV per atom below measured enthalpies on average without the coupling, and 0.03 below with it.", "The hull is built from a list of measured and predicted phases of these elements, in the same method. Most of those were relaxed by a learned potential and then loosely by DFT, which in a few left the potential's cell as it was.", "In our tests the cohesive energies of 22 transition metals missed by 0.4 eV per atom on average, and a compound carries its elements' errors in proportion.", "Without spin–orbit coupling, which lowers free atoms of Tl, Pb, Bi and Po, the cohesive energy is too high.", "A label such as Pb1 counts that element's sites, in the structure's order.", "The formation energy is relative to fcc Pb, fcc Rh and F₂ molecules.", "Our list of phases has no other structure of this formula, so none was compared.", "In our tests on compounds of Rh, Ir, Pd, Pt or Au with oxygen or a halogen, the gap in r²SCAN was typically 30 to 50% narrower than HSE06's, which may itself be too wide.", "With spin–orbit coupling a gap in r²SCAN is usually too narrow, so it needn't be nearer the real one than the gap without."], "caution": "Some of these results are doubtful; see the notes after them.", "structure": {"cell": {"a": 5.58, "b": 11.933, "c": 8.768, "beta": 90.79}, "sites": [["Pb", "4e", 0.2164, 0.2074, 0.05], ["Pb", "4e", 0.2335, 0.5544, 0.1527], ["Rh", "4e", 0.3048, 0.6319, 0.6811], ["F", "4e", 0.0064, 0.7218, 0.7184], ["F", "4e", 0.1059, 0.1045, 0.5079], ["F", "4e", 0.116, 0.0093, 0.1815], ["F", "4e", 0.2137, 0.6647, 0.4664], ["F", "4e", 0.3996, 0.0531, 0.8734], ["F", "4e", 0.4139, 0.5992, 0.8939], ["F", "4e", 0.49, 0.2313, 0.3165]], "relaxed_in": "r²SCAN", "before_relaxation": {"source": "a measured one from the Crystallography Open Database", "space_group": "P2_1/c", "cell": {"a": 5.569, "b": 11.854, "c": 8.832, "beta": 91}, "sites": [["Pb", "4e", 0.2183, 0.2059, 0.0502], ["Pb", "4e", 0.2317, 0.555, 0.1515], ["Rh", "4e", 0.3044, 0.6323, 0.6857], ["F", "4e", 0.0125, 0.7247, 0.7237], ["F", "4e", 0.1035, 0.1038, 0.5059], ["F", "4e", 0.1168, 0.0076, 0.184], ["F", "4e", 0.2115, 0.6676, 0.4743], ["F", "4e", 0.4052, 0.054, 0.8648], ["F", "4e", 0.4175, 0.5993, 0.8956], ["F", "4e", 0.491, 0.2307, 0.3099]]}}, "values": {"formation_energy_eV_per_atom": -2.298, "energy_above_hull_meV_per_atom": 0, "cohesive_energy_eV_per_atom": 4.02, "band_gap_eV": 2.29, "gap_is_direct": true, "least_direct_gap_eV": 2.29, "density_g_per_cm3": 7.4, "volume_Å3_per_atom": 14.6, "magnetic_order": "none", "formation_energy_with_spin_orbit_eV_per_atom": -2.223, "band_gap_with_spin_orbit_eV": 2.18, "least_direct_gap_with_spin_orbit_eV": 2.18, "dimensions_of_bonding": 3, "is_polar": false, "nearest_neighbours_Å": {"Rh–F": 1.96, "Pb–F": 2.36}, "neighbours": {"Pb1": "8 F at 2.36 to 2.79 Å [1 more F at 3.13 Å]", "Pb2": "7 F at 2.39 to 2.72 Å [2 more F at 3.01 to 3.05 Å]", "Rh": "6 F at 1.96 to 2.01 Å [RhF₆ octahedron, angles 81 to 101°]", "F1, F3, F5 and F6": "1 Rh at 1.96 to 2.01 Å and 2 Pb at 2.49 to 2.72 Å", "F2": "3 Pb (1 at 2.36, 1 at 2.39 and 1 at 2.42 Å)", "F4": "1 Rh at 1.98 Å and 1 Pb at 2.46 Å (Rh–F–Pb 110°)", "F7": "1 Rh at 1.99 Å and 3 Pb (1 at 2.63, 1 at 2.67 and 1 at 2.79 Å)"}, "shortest_distances_of_other_pairs_Å": {"Pb–Rh": 3.49, "Pb–Pb": 3.93}, "lowest_mixture_of_other_formulas": [{"formula": "PbF2", "space_group": "Fm-3m", "share_of_atoms": 0.6, "formation_energy_eV_per_atom": -2.557, "structure_is_from": "the Materials Project"}, {"formula": "RhF3", "space_group": "R-3c", "share_of_atoms": 0.4, "formation_energy_eV_per_atom": -1.811, "structure_is_from": "the Materials Project"}], "energy_above_that_mixture_meV_per_atom": -40}, "measured": ["Measured at an unlisted temperature: a = 5.569 Å, b = 11.854 Å, c = 8.832 Å and β = 91.00° (Domesle and Hoppe, Zeitschrift für anorganische und allgemeine Chemie 501, 102, 1983; COD 1536506). The relaxed volume is 0.1% larger. In the measured cell, the relaxed fractional coordinates put every atom within 0.09 Å of its measured place.", "Measured: volume 14.57 Å³/atom (diffraction)."], "notes_on_the_results": {"notes": ["Through its 8 F, Pb1 shares edges with 2 Pb and 2 Rh, and corners with 6 Pb and 3 Rh. Through its 7 F, Pb2 shares edges with 2 Pb and 1 Rh, and corners with 6 Pb and 3 Rh. Through its 6 F, Rh shares edges with 3 Pb, and corners with 6 Pb.", "The relaxed crystal is itself among the listed phases, one from the Materials Project, and the Materials Project or the COD lists a sample in its space group.", "No moments survive from a start with parallel spins.", "The band gap is direct, at the zone-boundary point k = (0.5, 0, 0). Here k is in the reciprocal axes of the conventional cell.", "Its band edges weren't searched for again with spin–orbit coupling, so its gap with that may be too wide."]}, "run_times": {"relaxation_and_ground_state": ["The learned potential PET-MAD, first guess at the structure, which DFT may not use (40 atoms): 17 s on 4 vCPUs (AMD EPYC).", "r²SCAN single point (40 atoms, 16 k-points, spin-polarised): 17 s on 16 vCPUs (AMD EPYC).", "r²SCAN single point (40 atoms, 12 k-points): 22 s on 4 vCPUs (AMD EPYC).", "r²SCAN relaxation, 2 runs (40 atoms): 27 s (84 k-points, 2 steps) and 33 s (16 k-points, 8 steps) on 16 vCPUs (AMD EPYC).", "r²SCAN single point with band energies, 2 runs (40 atoms, 16 k-points): 14 s (bands at 5 k-points) and 24 s (bands at 57 k-points) on 16 vCPUs (AMD EPYC).", "r²SCAN+SOC single point with band energies (40 atoms, 12 k-points, bands at 9 k-points): 36 s on 16 vCPUs (AMD EPYC).", "Together these used 43 vCPU-minutes."]}}